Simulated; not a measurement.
{"formula": "YZnInS3", "space_group": "Cmcm", "property": "relaxed structure and formation energy", "method": {"name": "r²SCAN", "program": "dft", "known_error": "On compounds other than oxides and halides in our tests, it missed measured formation enthalpies by 0.06 eV per atom and volumes by 1.6% on average. Its competing phases and elements may have used one too. Put on one zero, their energies agreed within 0.13 meV per atom in nine of ten, but about one magnetic run in fifty ended in another state."}, "notes": ["A learned potential took the relaxation's first steps, and DFT finished it. No distortion of lower symmetry was looked for, except any that an order of spins or orbitals brings, so the crystal may be unstable against one.", "The hull is built from a list of measured and predicted phases of these elements, in the same method. Most of those were relaxed by a learned potential and then loosely by DFT, which in a few left the potential's cell as it was.", "In our tests the cohesive energies of 22 transition metals missed by 0.4 eV per atom on average, and a compound carries its elements' errors in proportion.", "A label such as S1 counts that element's sites, in the structure's order.", "Our list of phases has no other structure of this formula, so none was compared.", "The gap in r²SCAN is typically 20 to 30% too narrow, by our tests."], "values": {"formation_energy_eV_per_atom": -1.352, "energy_above_hull_meV_per_atom": 96, "cohesive_energy_eV_per_atom": 4.16, "band_gap_eV": 2.2, "gap_is_direct": false, "least_direct_gap_eV": 2.25, "density_g_per_cm3": 4.12, "volume_Å3_per_atom": 24.52, "magnetic_order": "none", "dimensions_of_bonding": 3, "is_polar": false, "nearest_neighbours_Å": {"Zn–S": 2.3, "Y–S": 2.74, "In–S": 3.29}, "neighbours": {"Y": "6 S (4 at 2.74 and 2 at 2.78 Å) [YS₆ octahedron]", "Zn": "4 S (2 at 2.30 and 2 at 2.42 Å) [ZnS₄ tetrahedron, angles 108 to 115°]", "In": "8 S (4 at 3.29, 2 at 3.31 and 2 at 3.77 Å) and 2 Zn at 3.60 Å [1 more S at 4.41 Å]", "S1": "2 Zn at 2.42 Å (110° apart), 2 Y at 2.78 Å and 2 In at 3.31 Å", "S2": "1 Zn at 2.30 Å, 2 Y at 2.74 Å and 3 In (2 at 3.29 and 1 at 3.77 Å)"}, "shortest_distances_of_other_pairs_Å": {"Y–Zn": 3.34, "Y–Y": 3.95, "Zn–Zn": 3.95, "In–In": 3.95}, "lowest_mixture_of_other_formulas": [{"formula": "Y2S3", "space_group": "Ia-3", "share_of_atoms": 0.417, "formation_energy_eV_per_atom": -2.408, "structure_is_by_analogy": true}, {"formula": "ZnS", "space_group": "F-43m", "share_of_atoms": 0.333, "formation_energy_eV_per_atom": -0.982, "structure_is_from": "the Materials Project"}, {"formula": "InS", "space_group": "P6_3/mmc", "share_of_atoms": 0.167, "formation_energy_eV_per_atom": -0.707, "structure_is_by_analogy": true}, {"formula": "In", "share_of_atoms": 0.083}], "energy_above_that_mixture_meV_per_atom": 96}, "structure": {"cell": {"a": 3.947, "b": 14.125, "c": 10.552}, "sites": [["Y", "4a", 0, 0, 0], ["Zn", "4c", 0, 0.4625, 0.25], ["In", "4c", 0, 0.7491, 0.25], ["S", "4c", 0, 0.0611, 0.25], ["S", "8f", 0, 0.3751, 0.0658]], "relaxed_in": "r²SCAN", "before_relaxation": {"source": "a calculated one from the Open Quantum Materials Database", "space_group": "Cmcm", "cell": {"a": 3.956, "b": 14.051, "c": 10.563}, "sites": [["Y", "4a", 0, 0, 0], ["Zn", "4c", 0, 0.4603, 0.25], ["In", "4c", 0, 0.7467, 0.25], ["S", "4c", 0, 0.062, 0.25], ["S", "8f", 0, 0.3727, 0.0635]]}}, "notes_on_the_results": {"notes": ["Through its 6 S, Y shares edges with 2 Y, 4 Zn and 6 In, and corners with 2 Y (Y–S–Y 144°) and 4 In. Through its 4 S, Zn shares edges with 4 Y and 3 In, and corners with 2 Zn (Zn–S–Zn 110°) and 4 In. Through its 8 S, In shares faces with 2 In, edges with 6 Y, 3 Zn and 4 In, and corners with 4 Y and 4 Zn.", "The formation energy is relative to hcp Y (ferromagnetic in r²SCAN, unlike the real metal; the moments lower that metal by about 40 meV per Y atom), hcp Zn, tetragonal In and orthorhombic S₈.", "The Y₂S₃ in the mixture lies 9 meV per atom below a measured form, which is in space group P2_1/m (COD 4030479).", "The InS in the mixture lies 5 meV per atom below a measured form, which is in space group Pnnm (COD 1540925).", "No moments survive from a start with parallel spins.", "The band gap is indirect, from the zone-boundary point k = (0, 1, 0) to the zone-boundary point k = (0.5, 0.5, 0.5). The least direct gap lies at the zone-boundary point k = (0, 1, 0). Here k is in the reciprocal axes of the conventional cell."]}, "run_times": {"relaxation_and_ground_state": ["The learned potential PET-MAD, first guess at the structure, which DFT may not use (12 atoms): 10 s on 4 vCPUs (Intel Xeon).", "r²SCAN single point (12 atoms, 48 k-points, spin-polarised): 13 s on 4 vCPUs (AMD EPYC).", "r²SCAN relaxation (12 atoms, 48 k-points, 7 steps): 34 s on 4 vCPUs (AMD EPYC).", "r²SCAN relaxation (12 atoms, 144 k-points, 2 steps): 10 s on 16 vCPUs (AMD EPYC).", "r²SCAN single point with band energies (12 atoms, 48 k-points, bands at 67 k-points): 9 s on 16 vCPUs (AMD EPYC).", "r²SCAN single point with band energies, 2 runs (12 atoms, 48 k-points): 10 s (bands at 15 k-points) and 25 s (bands at 39 k-points) on 4 vCPUs (AMD EPYC).", "Together these used 11 vCPU-minutes."]}}